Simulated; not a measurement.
{"formula": "Zr2AuZn", "space_group": "Amm2", "property": "relaxed structure and formation energy", "method": {"name": "r²SCAN", "program": "our DFT code", "known_error": "On alloys and other crystals with few anions or none in our tests, it missed measured formation enthalpies by 0.05 eV per atom and volumes by 1.5% on average. Its competing phases and elements may have used any of our builds. Put on one zero, their energies agreed within 0.13 meV per atom in nine of ten, but about one magnetic run in fifty ended in another state."}, "notes": ["A learned potential took the relaxation's first steps, and DFT finished it. No distortion of lower symmetry was looked for, except any that an order of spins or orbitals brings, so the crystal may be unstable against one.", "The values with spin–orbit coupling rest on a further run, with no atom moved. All the others leave it out. In our tests on six compounds, our DFT code and VASP differed by 0.01 eV per atom on average in the coupling's effect on the formation energy.", "The hull is built from a list of measured and predicted phases of these elements, in the same method. Most of those were relaxed by a learned potential and then loosely by DFT, which in a few left the potential's cell as it was.", "In our tests the cohesive energies of 22 transition metals missed by 0.4 eV per atom on average, and a compound carries its elements' errors in proportion.", "The states at the Fermi level are averaged over about 0.1 eV.", "A label such as Zr1 counts that element's sites, in the structure's order.", "The formation energy is relative to ω-Zr (lower in r²SCAN than its usual form), fcc Au and hcp Zn.", "Our list of phases has no other structure of this formula, so none was compared."], "values": {"formation_energy_eV_per_atom": -0.418, "energy_above_hull_meV_per_atom": 43, "cohesive_energy_eV_per_atom": 4.49, "band_gap_eV": 0.0, "states_at_fermi_level_per_eV_per_atom": 0.93, "unenhanced_sommerfeld_coefficient_mJ_per_K2_per_mol_of_atoms": 2.18, "density_g_per_cm3": 9.45, "volume_Å3_per_atom": 19.54, "magnetic_order": "none", "formation_energy_with_spin_orbit_eV_per_atom": -0.446, "band_gap_with_spin_orbit_eV": 0.0, "states_at_fermi_level_with_spin_orbit_per_eV_per_atom": 0.92, "dimensions_of_bonding": 3, "is_polar": true, "nearest_neighbours_Å": {"Au–Zn": 2.65, "Zr–Zn": 2.83}, "neighbours": {"Zr1": "4 Zn at 2.85 Å, 3 Au (1 at 2.98 and 2 at 2.99 Å) and 6 Zr (4 at 3.36 and 2 at 3.40 Å)", "Zr2": "3 Zn (1 at 2.83 and 2 at 3.11 Å), 4 Au at 2.89 Å and 6 Zr (4 at 3.36 and 2 at 3.40 Å)", "Au": "2 Zn at 2.65 Å, 7 Zr (4 at 2.89, 1 at 2.98 and 2 at 2.99 Å) and 2 Au at 3.40 Å", "Zn": "2 Au at 2.65 Å and 7 Zr (1 at 2.83, 4 at 2.85 and 2 at 3.11 Å)"}, "shortest_distances_of_other_pairs_Å": {"Zn–Zn": 3.4}, "lowest_mixture_of_other_formulas": [{"formula": "ZrAu", "space_group": "P4/nmm", "share_of_atoms": 0.5, "formation_energy_eV_per_atom": -0.599, "structure_is_by_analogy": true}, {"formula": "ZrZn", "space_group": "Pm-3m", "share_of_atoms": 0.5, "formation_energy_eV_per_atom": -0.322, "structure_is_from": "the Materials Project"}], "energy_above_that_mixture_meV_per_atom": 43}, "structure": {"cell": {"a": 4.234, "b": 3.396, "c": 10.873}, "sites": [["Zr", "2a", 0, 0, 0], ["Zr", "2b", 0.5, 0, 0.3181], ["Au", "2a", 0, 0, 0.726], ["Zn", "2b", 0.5, 0, 0.5787]], "relaxed_in": "r²SCAN", "before_relaxation": {"source": "a calculated one from the Alexandria database", "space_group": "Amm2", "cell": {"a": 4.283, "b": 3.355, "c": 11.046}, "sites": [["Zr", "2a", 0, 0, 0], ["Zr", "2b", 0.5, 0, 0.3243], ["Au", "2a", 0, 0, 0.7286], ["Zn", "2b", 0.5, 0, 0.5828]]}}, "notes_on_the_results": {"notes": ["No lower state came from starting with parallel or opposed spins. The first, coarse run had moments, which died in the relaxation."]}, "run_times": {"relaxation_and_ground_state": ["The learned potential PET-MAD, first guess at the structure, which DFT may not use (4 atoms): 16 s on 4 vCPUs (AMD EPYC).", "Our DFT code, r²SCAN single point, 9 runs: from 11 s (4 atoms, 144 k-points, spin-polarised) to 72 s (4 atoms, 480 k-points, spin-polarised, light settings) on 4 vCPUs (Intel Xeon), summing to 5.2 min.", "Our DFT code, r²SCAN single point, 2 runs (8 atoms, spin-polarised, light settings): 23 s (240 k-points) and 27 s (270 k-points) on 16 vCPUs (Intel Xeon).", "Our DFT code, r²SCAN relaxation, 3 runs (4 atoms): from 20 s to 33 s (both of those: 480 k-points, spin-polarised, 6 steps) on 16 vCPUs (Intel Xeon), summing to 82 s.", "Our DFT code, r²SCAN single point with band energies (4 atoms, 576 k-points, bands at 428 k-points): 30 s on 4 vCPUs (Intel Xeon).", "Our DFT code, r²SCAN single point with density of states (4 atoms, 1,944 k-points): 67 s on 4 vCPUs (Intel Xeon).", "Our DFT code, r²SCAN+SOC single point with density of states (4 atoms, 1,944 k-points): 46 s on 16 vCPUs (Intel Xeon).", "Together these used 76 vCPU-minutes."]}}